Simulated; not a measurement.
{"material": "amorphous Al₂Si₂O₇ on monolayer WS₂", "family": "amorphous insulators on monolayer channels", "design": {"channel": "WS2", "host": "Al", "guest": "Si", "share": 0.5, "nitrogen": 0}, "what": "one periodic stack of amorphous Al₂Si₂O₇ and monolayer WS₂, with two interfaces", "formula": "Al24W12H8O88S24Si24", "method": "A stack is periodic, with one perfect trigonal prismatic sheet of 12 formula units between the two faces of a film of the insulator. The film was melted and quenched alone by the learned potential PET-MAD, with every mass set to 25 u, and four hydrogens on each face, which extra anions balance (two H₂O in an oxide). Restraints kept it within 21 Å, the anions apart, and each hydrogen on an anion near its face. That potential, with D3's dispersion, laid the sheet on the film and set the stack's height. Then r²SCAN+rVV10 relaxed its atoms for up to about eight steps at Γ, and r²SCAN at one other k-point lined up the sheet and the film's middle by the potentials at their atoms. The insulator's edges are medians over 6 cells of the glass alone, which PET-MAD quenched and r²SCAN relaxed. They are from PBE0 with 1/ε∞ of exact exchange, in one snapshot of PET-MAD's zero-point and 300 K vibrations. The sheet is cut from the 2H crystal, as r²SCAN+rVV10 relaxes that. Its edges are the free sheet's in HSE06, each moved as spin–orbit coupling moves r²SCAN's. The code is our DFT code, but for the crystal, the spin–orbit shifts and the glass's ε∞, which are VASP's.", "check_against_measurements": {"summary": "This method failed its check, against 20 barriers for holes by photoemission on MoS₂ and WS₂ of one or more layers. A change of insulator was 1.31 eV off (root mean square), where 0.5 was allowed and predicting no change gives 1.28. The values were 1.0 eV off, and the worst, one each of TiO₂ and ZnO, 2.5 eV. Three changes of channel on silica were 0.95 eV off, against 0.57. Six conduction edges by internal photoemission were from 0.4 eV too low to 1.4 eV too high. These figures are from before hydrogen was tethered to the anions in the melt. The channel's gap, which the barrier for electrons subtracts, is unchecked, as are the density, the permittivity and the bonds.", "properties": {}}, "caveats": ["The barriers rest on the dipoles of the film's faces, which the potential and the assumed amount of hydrogen set, and the standard errors leave that out. The potential feels no long-range field, and nothing keeps a film unpolarised. So a stack's barriers are for the film's middle, between faces whose own can differ by 2 eV. An insulator that is grown on a sheet may meet it quite differently, and its screening of the sheet's gap isn't included.", "A stack has a gap if r²SCAN gives it over 0.3 eV at its one k-point. The others are averaged in, and the mean is unsound if they are the majority.", "By our own rule, a cell is partly crystallised if its cations' strongest Bragg peak is over half a perfect crystal's. Glassy ones have 0.15 to 0.4 of it, and some lie between.", "The hybrid's gaps of these glasses can miss those of real films by about 2 eV either way. Silica's is 9.9 eV against a measured 8.9 (Afanas'ev and Stesmans, 2000).", "The quick quench leaves defects in some films, such as molecules of water, or silicon with under four anions."], "against_photoemission": "This very pair wasn't compared. In the check's Al₂O₃ on monolayer WS₂, the barrier for holes is 0.32 eV above one group's measured value. In the check's SiO₂ on monolayer WS₂, the barrier for holes is 0.97 eV above one group's measured value. In the check's SiO₂ on multilayer WS₂, the insulator's conduction edge over the channel's valence edge is 0.59 eV above one group's measured value, and the barrier for holes is 0.85 eV above one group's measured value. This design may miss by another amount.", "this_stack": {"electron_barrier_ev": 2.619, "hole_barrier_ev": 3.845, "r2scan_gap_at_one_k_point_ev": 2.467}, "mean_of_all_stacks": {"electron_barrier_ev": 2.26, "hole_barrier_ev": 4.204, "percent_with_a_gap": 100.0}, "partly_crystallised": false, "strongest_bragg_peak_of_the_cations": 0.199, "closest_pair_across_without_hydrogen": {"atoms": "S–O", "angstrom": 2.89}, "hydrogens_on_no_anion": 0, "oxygens_with_two_or_more_hydrogens": 1, "silicons_with_under_four_anions": 0, "quench_ps": 13.8, "structure_from_learned_potential": {"lattice_angstrom": [[10.97, 0.0, 0.0], [-5.485, 9.5, 0.0], [0.0, 0.0, 28.781]], "sites_fractional": [["W", 0.1784, 0.6722, 0.0467], ["S", 0.8448, 0.3389, 0.9921], ["S", 0.8433, 0.3399, 0.1001], ["W", 0.3449, 0.0049, 0.0473], ["S", 0.0124, 0.6734, 0.9921], ["S", 0.0113, 0.6717, 0.1006], ["W", 0.1781, 0.1723, 0.0474], ["S", 0.846, 0.8404, 0.993], ["S", 0.8456, 0.8394, 0.1012], ["W", 0.3445, 0.5054, 0.047], ["S", 0.0112, 0.1726, 0.9935], ["S", 0.0111, 0.1732, 0.1015], ["W", 0.5109, 0.8383, 0.047], ["S", 0.1778, 0.5048, 0.9925], ["S", 0.1775, 0.5056, 0.1012], ["W", 0.511, 0.3391, 0.0467], ["S", 0.1795, 0.0056, 0.9938], ["S", 0.1777, 0.0052, 0.1013], ["W", 0.6777, 0.6723, 0.0468], ["S", 0.3434, 0.3376, 0.9927], ["S", 0.3453, 0.339, 0.1014], ["W", 0.8446, 0.0061, 0.0473], ["S", 0.5111, 0.672, 0.9926], ["S", 0.5114, 0.672, 0.1013], ["W", 0.6775, 0.1723, 0.0464], ["S", 0.345, 0.8395, 0.9926], ["S", 0.3444, 0.8385, 0.1015], ["W", 0.8448, 0.5064, 0.0461], ["S", 0.5101, 0.1717, 0.9925], ["S", 0.5118, 0.173, 0.1007], ["W", 0.0121, 0.8386, 0.0469], ["S", 0.6774, 0.5058, 0.9922], ["S", 0.6784, 0.5059, 0.1004], ["W", 0.0112, 0.3396, 0.047], ["S", 0.6782, 0.0052, 0.9927], ["S", 0.6777, 0.0068, 0.101], ["O", 0.5395, 0.5557, 0.3947], ["O", 0.9943, 0.8939, 0.2043], ["O", 0.1152, 0.7406, 0.3488], ["O", 0.0237, 0.6826, 0.84], ["O", 0.4996, 0.5357, 0.6805], ["O", 0.2341, 0.4545, 0.7617], ["Si", 0.2083, 0.8324, 0.3058], ["Si", 0.6119, 0.1622, 0.458], ["Al", 0.1223, 0.621, 0.3847], ["O", 0.8655, 0.5914, 0.2018], ["O", 0.9701, 0.2101, 0.6406], ["O", 0.9256, 0.0595, 0.4603], ["Al", 0.174, 0.3824, 0.5461], ["O", 0.7954, 0.2878, 0.3458], ["O", 0.8159, 0.4409, 0.5674], ["Si", 0.7188, 0.367, 0.8011], ["O", 0.2291, 0.9347, 0.8851], ["O", 0.2378, 0.4198, 0.4276], ["O", 0.4542, 0.6766, 0.4527], ["Si", 0.8015, 0.3941, 0.3866], ["Al", 0.1877, 0.5491, 0.723], ["O", 0.1568, 0.8693, 0.4631], ["Al", 0.6184, 0.1133, 0.814], ["Si", 0.2299, 0.7718, 0.5828], ["Al", 0.7934, 0.9966, 0.4233], ["Al", 0.9562, 0.7344, 0.2388], ["O", 0.6417, 0.8278, 0.7002], ["O", 0.6512, 0.0445, 0.432], ["O", 0.6148, 0.3447, 0.1973], ["Al", 0.2753, 0.0439, 0.4674], ["O", 0.1255, 0.643, 0.7607], ["O", 0.1, 0.6125, 0.595], ["O", 0.8441, 0.6895, 0.2872], ["Si", 0.7768, 0.4265, 0.2131], ["O", 0.2707, 0.9999, 0.3196], ["O", 0.3326, 0.8923, 0.7766], ["O", 0.6745, 0.2188, 0.5087], ["O", 0.6271, 0.2258, 0.7639], ["O", 0.5346, 0.6334, 0.7647], ["O", 0.4192, 0.6046, 0.279], ["O", 0.7739, 0.2751, 0.6804], ["O", 0.121, 0.1021, 0.9106], ["Al", 0.1484, 0.2256, 0.6338], ["O", 0.5146, 0.2859, 0.6797], ["Si", 0.4384, 0.3698, 0.6943], ["Si", 0.4293, 0.1184, 0.327], ["O", 0.7614, 0.4176, 0.2738], ["O", 0.078, 0.8696, 0.7552], ["Si", 0.4185, 0.4608, 0.2836], ["O", 0.6484, 0.4614, 0.8066], ["Al", 0.2253, 0.2928, 0.7475], ["O", 0.1125, 0.2336, 0.5093], ["Si", 0.9711, 0.0724, 0.513], ["O", 0.3437, 0.8136, 0.2985], ["Al", 0.5999, 0.1925, 0.6992], ["Si", 0.907, 0.2566, 0.6895], ["O", 0.7916, 0.1608, 0.2743], ["O", 0.0494, 0.9674, 0.8342], ["O", 0.3417, 0.3886, 0.3342], ["O", 0.5095, 0.1929, 0.2765], ["O", 0.0473, 0.261, 0.3446], ["Si", 0.3797, 0.8499, 0.6754], ["Si", 0.1837, 0.0493, 0.8683], ["O", 0.156, 0.8676, 0.5873], ["Si", 0.6757, 0.2839, 0.561], ["O", 0.3219, 0.1825, 0.8467], ["O", 0.7372, 0.4865, 0.3595], ["O", 0.2627, 0.339, 0.5888], ["O", 0.3568, 0.8144, 0.621], ["O", 0.3698, 0.6921, 0.7019], ["Al", 0.5076, 0.4843, 0.7959], ["O", 0.2801, 0.1032, 0.5348], ["Al", 0.2003, 0.3909, 0.3649], ["O", 0.1106, 0.4912, 0.836], ["O", 0.2449, 0.5262, 0.5111], ["O", 0.0064, 0.366, 0.563], ["Al", 0.3873, 0.2887, 0.5511], ["O", 0.048, 0.4075, 0.698], ["Al", 0.2506, 0.2904, 0.4656], ["Al", 0.5974, 0.9743, 0.3726], ["O", 0.714, 0.8173, 0.4227], ["O", 0.5775, 0.4931, 0.3037], ["O", 0.4832, 0.9842, 0.8486], ["Si", 0.5596, 0.7027, 0.4104], ["O", 0.5393, 0.2974, 0.5712], ["Al", 0.8689, 0.1966, 0.5877], ["O", 0.5093, 0.783, 0.3673], ["O", 0.3819, 0.3555, 0.2418], ["O", 0.8538, 0.904, 0.7702], ["O", 0.2607, 0.293, 0.684], ["Al", 0.7444, 0.954, 0.7429], ["Si", 0.0312, 0.5615, 0.8114], ["O", 0.8828, 0.4611, 0.7863], ["Si", 0.0172, 0.9668, 0.7793], ["O", 0.1235, 0.7983, 0.2579], ["Al", 0.4504, 0.2484, 0.2244], ["O", 0.1092, 0.1263, 0.7611], ["O", 0.3103, 0.0979, 0.2004], ["O", 0.7786, 0.0303, 0.3627], ["O", 0.6908, 0.3047, 0.4258], ["O", 0.8635, 0.3465, 0.2034], ["O", 0.447, 0.0846, 0.4555], ["Al", 0.3764, 0.6902, 0.3211], ["Al", 0.1614, 0.7323, 0.4876], ["O", 0.5001, 0.0041, 0.69], ["O", 0.2283, 0.563, 0.3535], ["O", 0.5441, 0.0661, 0.3376], ["O", 0.3799, 0.708, 0.8213], ["Si", 0.5215, 0.6718, 0.7121], ["O", 0.2131, 0.6552, 0.4392], ["O", 0.2249, 0.8155, 0.6942], ["O", 0.7074, 0.1837, 0.5938], ["Si", 0.9815, 0.5072, 0.5571], ["Al", 0.6843, 0.2228, 0.2944], ["Si", 0.7446, 0.536, 0.3053], ["O", 0.3768, 0.4469, 0.837], ["Si", 0.2898, 0.5693, 0.4592], ["O", 0.8666, 0.0756, 0.5504], ["Al", 0.5074, 0.4135, 0.363], ["Al", 0.2801, 0.525, 0.8212], ["O", 0.1262, 0.0704, 0.6137], ["O", 0.9591, 0.4898, 0.4012], ["O", 0.0134, 0.5817, 0.5079], ["O", 0.6074, 0.9582, 0.783], ["Si", 0.1865, 0.8163, 0.7483], ["O", 0.0137, 0.9588, 0.5315], ["O", 0.3901, 0.3808, 0.5028], ["O", 0.2384, 0.1547, 0.4354], ["O", 0.4104, 0.3516, 0.7513], ["Si", 0.4425, 0.8664, 0.8085], ["O", 0.4637, 0.2415, 0.3625], ["Si", 0.1419, 0.9963, 0.5678], ["O", 0.7142, 0.2684, 0.8439], ["O", 0.8579, 0.1287, 0.7258], ["O", 0.2892, 0.7883, 0.5315], ["Al", 0.8784, 0.1823, 0.3279], ["H", 0.9515, 0.8862, 0.1738], ["H", 0.3271, 0.0232, 0.1915], ["H", 0.8495, 0.2707, 0.2252], ["H", 0.0952, 0.9669, 0.203], ["H", 0.3265, 0.9613, 0.8774], ["H", 0.333, 0.2775, 0.8495], ["H", 0.0247, 0.0771, 0.9055], ["H", 0.0979, 0.7529, 0.8596]]}, "structure_after_r2scan": {"lattice_angstrom": [[10.97, 0.0, 0.0], [-5.485, 9.5, 0.0], [0.0, 0.0, 28.781]], "sites_fractional": [["W", 0.18, 0.673, 0.0445], ["S", 0.8465, 0.3397, 0.9896], ["S", 0.8457, 0.3405, 0.0983], ["W", 0.3466, 0.0058, 0.0449], ["S", 0.0139, 0.6737, 0.9897], ["S", 0.0132, 0.6722, 0.0989], ["W", 0.1797, 0.1729, 0.0451], ["S", 0.8467, 0.8404, 0.9904], ["S", 0.8466, 0.8397, 0.0993], ["W", 0.3465, 0.5061, 0.0448], ["S", 0.0126, 0.1732, 0.9909], ["S", 0.013, 0.1739, 0.0996], ["W", 0.5132, 0.8396, 0.0448], ["S", 0.1801, 0.5062, 0.9901], ["S", 0.1796, 0.5066, 0.0992], ["W", 0.5129, 0.3395, 0.0446], ["S", 0.1805, 0.006, 0.9912], ["S", 0.1792, 0.0054, 0.0993], ["W", 0.6793, 0.6727, 0.0446], ["S", 0.3457, 0.339, 0.9903], ["S", 0.347, 0.3397, 0.0995], ["W", 0.8462, 0.0069, 0.0451], ["S", 0.5127, 0.6727, 0.9901], ["S", 0.5131, 0.6728, 0.0993], ["W", 0.6797, 0.1731, 0.0443], ["S", 0.347, 0.8399, 0.9901], ["S", 0.3463, 0.839, 0.0994], ["W", 0.8463, 0.5068, 0.044], ["S", 0.5122, 0.1725, 0.9899], ["S", 0.5135, 0.173, 0.099], ["W", 0.0134, 0.8392, 0.0447], ["S", 0.6788, 0.5064, 0.9898], ["S", 0.6799, 0.5064, 0.0987], ["W", 0.0128, 0.3403, 0.0447], ["S", 0.68, 0.006, 0.9901], ["S", 0.6794, 0.0071, 0.0993], ["O", 0.5367, 0.5543, 0.3952], ["O", 0.001, 0.8909, 0.2049], ["O", 0.1117, 0.7378, 0.351], ["O", 0.0274, 0.6855, 0.8392], ["O", 0.5042, 0.5411, 0.6799], ["O", 0.2407, 0.4588, 0.7615], ["Si", 0.2036, 0.8282, 0.3074], ["Si", 0.6075, 0.1603, 0.4595], ["Al", 0.1172, 0.6164, 0.3861], ["O", 0.8617, 0.585, 0.2025], ["O", 0.9718, 0.2112, 0.6417], ["O", 0.9202, 0.0604, 0.462], ["Al", 0.1687, 0.3797, 0.5474], ["O", 0.7893, 0.2834, 0.3469], ["O", 0.8127, 0.439, 0.5698], ["Si", 0.7244, 0.3713, 0.8001], ["O", 0.232, 0.938, 0.883], ["O", 0.232, 0.4153, 0.4289], ["O", 0.4486, 0.6713, 0.4539], ["Si", 0.7959, 0.3902, 0.3873], ["Al", 0.1933, 0.553, 0.7234], ["O", 0.153, 0.8659, 0.4642], ["Al", 0.622, 0.1179, 0.8138], ["Si", 0.2277, 0.7707, 0.5837], ["Al", 0.7878, 0.994, 0.4251], ["Al", 0.953, 0.7288, 0.2389], ["O", 0.6473, 0.834, 0.6996], ["O", 0.6453, 0.0415, 0.4338], ["O", 0.6067, 0.3415, 0.1989], ["Al", 0.2698, 0.0405, 0.4685], ["O", 0.1316, 0.6472, 0.7606], ["O", 0.0976, 0.6115, 0.5965], ["O", 0.8386, 0.6839, 0.287], ["Si", 0.7693, 0.4206, 0.2136], ["O", 0.2643, 0.9958, 0.3207], ["O", 0.3381, 0.896, 0.7766], ["O", 0.6743, 0.2201, 0.5098], ["O", 0.6318, 0.2296, 0.7632], ["O", 0.5418, 0.6397, 0.7639], ["O", 0.4145, 0.6009, 0.2804], ["O", 0.7791, 0.28, 0.6799], ["O", 0.1485, 0.1301, 0.9069], ["Al", 0.1498, 0.2268, 0.6347], ["O", 0.5204, 0.2911, 0.6793], ["Si", 0.444, 0.375, 0.6938], ["Si", 0.4228, 0.1146, 0.3284], ["O", 0.7553, 0.4117, 0.2746], ["O", 0.0831, 0.8734, 0.756], ["Si", 0.4123, 0.4561, 0.2847], ["O", 0.656, 0.4678, 0.8052], ["Al", 0.232, 0.297, 0.7476], ["O", 0.1102, 0.2318, 0.5107], ["Si", 0.9679, 0.0713, 0.5145], ["O", 0.3406, 0.8112, 0.3009], ["Al", 0.6045, 0.1963, 0.6988], ["Si", 0.9116, 0.2612, 0.6903], ["O", 0.7834, 0.1538, 0.2759], ["O", 0.0531, 0.9745, 0.8343], ["O", 0.337, 0.3858, 0.3358], ["O", 0.5033, 0.1883, 0.2779], ["O", 0.0411, 0.2585, 0.3458], ["Si", 0.3832, 0.8535, 0.6753], ["Si", 0.1932, 0.0572, 0.8661], ["O", 0.1532, 0.8662, 0.5878], ["Si", 0.6726, 0.2821, 0.5623], ["O", 0.3322, 0.1822, 0.8412], ["O", 0.7311, 0.4817, 0.36], ["O", 0.2619, 0.3383, 0.5889], ["O", 0.3563, 0.8152, 0.6211], ["O", 0.3745, 0.6969, 0.7018], ["Al", 0.5148, 0.4908, 0.7952], ["O", 0.2765, 0.1016, 0.5353], ["Al", 0.195, 0.3869, 0.3661], ["O", 0.1153, 0.4937, 0.8354], ["O", 0.2408, 0.5224, 0.5124], ["O", 0.0024, 0.364, 0.5646], ["Al", 0.3849, 0.2876, 0.5512], ["O", 0.0537, 0.4119, 0.6981], ["Al", 0.247, 0.2867, 0.4663], ["Al", 0.5911, 0.9707, 0.3743], ["O", 0.7085, 0.8151, 0.4252], ["O", 0.5718, 0.4882, 0.3044], ["O", 0.4891, 0.9883, 0.8486], ["Si", 0.5551, 0.6998, 0.4118], ["O", 0.5358, 0.2953, 0.5719], ["Al", 0.865, 0.1947, 0.5899], ["O", 0.5038, 0.7794, 0.3691], ["O", 0.3735, 0.348, 0.2437], ["O", 0.8584, 0.9079, 0.7695], ["O", 0.2661, 0.2973, 0.6838], ["Al", 0.7485, 0.9585, 0.7431], ["Si", 0.0361, 0.5645, 0.8111], ["O", 0.8888, 0.4637, 0.7854], ["Si", 0.0217, 0.9713, 0.7793], ["O", 0.1177, 0.7892, 0.2598], ["Al", 0.4426, 0.2424, 0.2255], ["O", 0.1144, 0.1302, 0.7602], ["O", 0.3031, 0.0895, 0.2025], ["O", 0.7724, 0.0271, 0.3646], ["O", 0.685, 0.3013, 0.4267], ["O", 0.852, 0.337, 0.2036], ["O", 0.4426, 0.0839, 0.4575], ["Al", 0.3718, 0.6861, 0.3225], ["Al", 0.1568, 0.7289, 0.4886], ["O", 0.5044, 0.0081, 0.6893], ["O", 0.2236, 0.5591, 0.355], ["O", 0.5375, 0.0627, 0.3396], ["O", 0.3849, 0.7117, 0.8213], ["Si", 0.5275, 0.6778, 0.7116], ["O", 0.2072, 0.6501, 0.4406], ["O", 0.2292, 0.8206, 0.6945], ["O", 0.7023, 0.1801, 0.5949], ["Si", 0.9781, 0.5054, 0.559], ["Al", 0.6777, 0.2179, 0.2954], ["Si", 0.7389, 0.5311, 0.3054], ["O", 0.3834, 0.4511, 0.8361], ["Si", 0.2844, 0.5647, 0.4604], ["O", 0.8658, 0.0753, 0.5527], ["Al", 0.5041, 0.4111, 0.3639], ["Al", 0.2855, 0.5286, 0.8215], ["O", 0.1257, 0.0711, 0.6143], ["O", 0.9535, 0.4854, 0.4023], ["O", 0.0094, 0.5793, 0.5096], ["O", 0.6123, 0.9628, 0.7828], ["Si", 0.1914, 0.8201, 0.7488], ["O", 0.0107, 0.957, 0.5323], ["O", 0.3891, 0.3772, 0.5022], ["O", 0.2305, 0.1491, 0.4365], ["O", 0.4174, 0.3576, 0.7507], ["Si", 0.448, 0.8704, 0.8087], ["O", 0.4572, 0.2383, 0.3636], ["Si", 0.1392, 0.9953, 0.5685], ["O", 0.7184, 0.2733, 0.8432], ["O", 0.861, 0.1345, 0.727], ["O", 0.285, 0.7843, 0.5322], ["Al", 0.872, 0.1773, 0.329], ["H", 0.958, 0.8925, 0.1755], ["H", 0.3248, 0.0228, 0.1886], ["H", 0.839, 0.2607, 0.2246], ["H", 0.1028, 0.9641, 0.2049], ["H", 0.3304, 0.9641, 0.8776], ["H", 0.3457, 0.2771, 0.846], ["H", 0.05, 0.0995, 0.9086], ["H", 0.1001, 0.7577, 0.8588]]}, "definitions": "The barrier for holes is the channel's valence edge less the insulator's, and that for electrons is the insulator's conduction edge less the channel's. By our own rule, the glass's valence edge passes over one filled level for every 20 anions, which in oxides usually puts it 0.2 to 0.7 eV under the highest, and with nitrogen can put it further. Its conduction edge passes over up to as many empty levels that are spread over fewer than ten atoms.", "run_times": ["r²SCAN and HSE06 on the channel in our DFT code, 2 runs (3 to 12 atoms): 22 to 28 s each on 16 vCPUs (AMD EPYC, Intel Xeon).", "melt, quench and vibrations of the glass with PET-MAD, 6 runs (121 atoms): 1,973 to 2,787 s each on 4 vCPUs (AMD EPYC).", "r²SCAN relaxation of the glass in our DFT code, 6 runs (121 atoms): 88 to 274 s each on 16 vCPUs (AMD EPYC).", "levels of the glass in our DFT code, once with HSE06 and twice with dielectric-dependent PBE0, 6 runs (121 atoms): 221 to 248 s each on 16 vCPUs (AMD EPYC).", "melt and quench of the film with PET-MAD, 16 runs (144 atoms): 880 to 1,830 s each on 4 vCPUs (AMD EPYC, Intel Xeon).", "relaxation of the sheet on the film with PET-MAD and D3, 16 runs (180 atoms): 445 to 787 s each on 4 vCPUs (AMD EPYC).", "r²SCAN+rVV10 relaxation of the stack in our DFT code, 16 runs (180 atoms): 59 to 213 s each on 16 vCPUs (AMD EPYC, Intel Xeon)."]}